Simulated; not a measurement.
{"property": "XPS core-level shifts at a defect", "host": "zinc-blende GaAs", "formula": "GaAs", "space_group": "F-43m", "defect": "a vacancy of As next to an interstitial H", "symbol": "v_As–H_i(+2)", "charge": 2, "series": ["Core-level shifts of the host's atoms around an interstitial guest next to a vacancy of As in zinc-blende GaAs"], "method": "Every value is calculated by DFT, and not measured, in the plane-wave PAW program VASP 6.6.1. The cell has 216 sites, on a lattice from r²SCAN in our DFT code, with one mean-value k-point, a cutoff of 410 eV, a finer grid for the density than usual and the PAW files As_GW, Ga_GW and H. The Ga that gets a hole has Ga_d_GW instead, whose d shell is in the valence, both with the hole and without, but not in the relaxation or the table of atoms. The start is the lowest state of this charge in an earlier search of many sites, shapes and spins, in r²SCAN and HSE06. Its relaxation is in the meta-GGA r²SCAN, as a closed shell. That state's bonds, charges and core levels are used to choose at most three atoms, within 5.5 Å of the defect. On that structure, r²SCAN, the screened hybrid HSE06 and the GGA PBEsol give each one's binding energy as the difference of two total energies (ΔSCF), without and with a whole core hole. Its electron leaves the cell, the valence electrons relax, and the atoms and the other core electrons are held. The hole has no spin, and there is no spin–orbit coupling. Such an energy holds a constant of the PAW file, so only its shift is given, from a reference in the same supercell. Our own code aligns each cell with the perfect one by its far atoms' core levels, and takes out the potential of a charged defect's images, as Kumagai and Oba's point charges (Phys. Rev. B 89, 195205) in the crystal's calculated static permittivity. Bader charges are from critic2, with the smooth valence density summed in the whole density's basins, so they can differ from all-electron ones. The warm-ups start from neutral atoms' density, which in a charged cell draws a harmless warning from VASP's mixer (BRMIX).", "definitions": "A positive shift is to a higher binding energy. It's that between two peaks of one sample, with one Fermi level, in the limit of few defects. A defect that moves the Fermi level also moves all the peaks together, which isn't counted. A charged defect's own potential is counted, with no screening by free carriers or by a nearby defect of the other sign. The initial-state part is from the Kohn–Sham core level in the ground state, and the screening part is the rest, which is negative where the electrons screen the hole better than at the reference. The final state is the one that an SCF with a closed shell reached, and there are no satellites, widths or intensities. Few atoms lie beside a dilute defect, so a shift doesn't show that its peak could be seen. A small v is a vacancy.", "lab_check": "This method missed its lab check, whose mark was a mean miss of 25%. On 36 shifts of a host's atom with one or two known bonds changed, r²SCAN's mean miss was 0.63 eV, or 56% of the measured shifts' mean size (59% in HSE06 and 52% in PBEsol). Of the 34 that were measured at 0.3 eV or more, it gave 33 the right sign and 1 almost no shift, but it gave the smaller shift of Si–H in silicon the wrong sign. All are lines of O, C, Si, Ge or As, so no metal's line was checked, and none was measured at a lone defect in a bulk crystal. They are of the same bond at a surface, at an interface or in a film, where its strain, screening and charge differ. Our shift was too large in 13 of the 14 where our defect was charged (mostly O–H), and too small in 15 of the 22 where it was neutral. On 6 shifts between two forms of a guest, mostly in heavily doped or implanted samples, r²SCAN's mean miss was 2.55 eV (89%), with every sign right. Most of that miss is from two shifts in SiO₂ between forms of opposite charge, which it made about 2.5 times too large.", "known_error": "In our tests in r²SCAN, a cell about twice as large moved 35 shifts at 16 charged defects by a mean 0.02 eV (1.5% of their mean size) and at most 0.08, and 12 shifts at 6 neutral ones by a mean 0.04 eV (6%) and at most 0.15, at a deep defect in silicon. A cutoff of 600 eV with harder PAW files for the light elements moved 20 shifts by a mean 0.01 eV (0.7%). Like atoms' core levels in the perfect cells differ by up to 0.04 eV, and mostly by under 0.01, so a shift of under 0.1 eV means little. Searching 61 defects again, with three times the random moves, found a lower state at 7 of their 183 stable charges (4%).", "notes": ["H has no core level.", "With one k-point, atoms that should be alike beside a deep defect in silicon can differ in their places and shifts, and the most shifted of them is the one given. This host's narrow gap probably gives it the same error.", "This PAW file for As freezes the shallow 3d shell that holds the hole, which can put its shifts off, above all beside O or F. "], "lines": [{"line": "Ga 2p", "atom": "Ga2", "which": "the Ga whose bonds the defect changes most, or one of several such, which is on or near a site of its own, 1.6 Å from the nearest part of the defect", "neighbours_in_r²SCAN": "1 H at 1.61 Å and 3 As at 2.46 Å", "Bader_charge_in_r²SCAN_e": 0.74, "against": "the line of Ga in the perfect crystal", "shift_eV": {"r²SCAN": 0.33, "HSE06": 0.33, "PBEsol": 0.3}, "agreement_between_methods": "The three methods agree on the sign. They span 0.03 eV, or 9% of their mean size.", "parts_in_r²SCAN_eV": {"initial_state": 0.26, "screening": 0.07}, "alignment_and_images_included_in_r²SCAN_eV": 0.29, "reference_sites_in_r²SCAN": [{"neighbours": "4 As at 2.45 Å", "Bader_charge_e": 0.67}]}, {"line": "As 3d", "atom": "As10", "which": "of the As at and around the defect, the one with the largest initial-state shift, which is on or near a site of its own, 4.0 Å from the nearest part of the defect", "neighbours_in_r²SCAN": "4 Ga at 2.40 to 2.50 Å", "Bader_charge_in_r²SCAN_e": -0.65, "against": "the line of As in the perfect crystal", "shift_eV": {"r²SCAN": 0.6, "HSE06": 0.62, "PBEsol": 0.55}, "agreement_between_methods": "The three methods agree on the sign. They span 0.07 eV, or 12% of their mean size.", "parts_in_r²SCAN_eV": {"initial_state": 0.62, "screening": -0.02}, "alignment_and_images_included_in_r²SCAN_eV": 0.28, "reference_sites_in_r²SCAN": [{"neighbours": "4 Ga at 2.45 Å", "Bader_charge_e": -0.67}]}, {"line": "Ga 2p", "atom": "Ga5", "which": "of the Ga at and around the defect, the one with the largest initial-state shift, which is on or near a site of its own, 2.9 Å from the nearest part of the defect", "neighbours_in_r²SCAN": "3 As at 2.39 to 2.40 Å", "Bader_charge_in_r²SCAN_e": 0.64, "against": "the line of Ga in the perfect crystal", "note": "With the hole the lowest empty level lies only 0.18 eV in PBEsol above the highest filled one, at this k-point. So some charge may have fallen towards that hole, or another final state may lie close by, and this shift is less sure.", "shift_eV": {"r²SCAN": 0.99, "HSE06": 1.08, "PBEsol": 0.9}, "agreement_between_methods": "The three methods agree on the sign. They span 0.18 eV, or 18% of their mean size.", "parts_in_r²SCAN_eV": {"initial_state": 1.02, "screening": -0.03}, "alignment_and_images_included_in_r²SCAN_eV": 0.29, "reference_sites_in_r²SCAN": [{"neighbours": "4 As at 2.45 Å", "Bader_charge_e": 0.67}]}], "structure_in_r²SCAN": {"shape": "One H lies between the sites, with 1 Ga at 1.61 Å. A 4-fold site of As is empty, 0.74 Å from the H.", "largest_force_eV_per_Å": 0.03, "triplet_above_the_closed_shell_at_this_structure_and_k_point_eV": 1.33, "primitive_cell_Å": ["2.8340 -2.8341 0.0000", "-2.8340 0.0000 -2.8340", "2.8340 2.8341 0.0000"], "supercell_matrix": [[3, 6, 3], [3, 0, 3], [3, 0, -3]], "nearest_image_Å": 17}, "run_times": ["r²SCAN relaxation in VASP, with core levels and a triplet's single point (216 atoms): 729 s on 16 vCPUs (AMD EPYC).", "r²SCAN relaxation of the perfect cell in VASP, with core levels (216 atoms): 655 s on 16 vCPUs (AMD EPYC).", "r²SCAN single point in VASP, and its Bader charges in critic2, 2 runs (216 atoms): 976 to 997 s each on 16 vCPUs (AMD EPYC).", "r²SCAN single points without a core hole and with each, in VASP, from a semilocal warm-up, 5 runs (216 atoms): 539 to 1,392 s each on 16 vCPUs (AMD EPYC, Intel Xeon).", "HSE06 single point without a core hole, in VASP, from a semilocal warm-up, 5 runs (216 atoms): 1,531 to 3,223 s each on 16 vCPUs (AMD EPYC, Intel Xeon).", "HSE06 single point with a core hole, in VASP, from a semilocal warm-up, 5 runs (216 atoms): 1,613 to 2,907 s each on 16 vCPUs (AMD EPYC, Intel Xeon).", "PBEsol single points without a core hole and with each, in VASP, from a semilocal warm-up, 5 runs (216 atoms): 401 to 630 s each on 16 vCPUs (AMD EPYC, Intel Xeon).", "PBEsol single point without a core hole, in VASP, from a semilocal warm-up (216 atoms): 140 s on 16 vCPUs (Intel Xeon)."]}